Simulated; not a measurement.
{"formula": "Mg2In2Se5", "space_group": "P-3m1", "property": "self-trapping of a carrier as a small polaron", "of": {"carrier": "electron"}, "method": {"name": "r²SCAN+rVV10 supercell at one k-point, searched from several distortions in PBEsol, with the carrier's self-interaction avoided by taking its energy from an orbital of the distorted, neutral cell and its forces from a run with a twentieth of it, and corrected for the cell's size", "program": "VASP 6.6.1, with our DFT code for the permittivities, and pydefect 0.10.1 for the correction", "known_error": "In 34 cases in oxides and halides, of which only three were free holes, it agreed with measurement on whether a carrier traps itself."}, "notes": ["A starting distortion around a single atom was calculated for In, and for no other element."], "caution": "The crystal's structure or ground state is in some doubt; see the notes after the results.", "structure": {"cell": {"a": 4.021, "c": 16.431}, "sites": [["Mg", "2d", "1/3", "2/3", 0.0957], ["In", "2d", "1/3", "2/3", 0.6714], ["Se", "1a", 0, 0, 0], ["Se", "2d", "1/3", "2/3", 0.404], ["Se", "2d", "1/3", "2/3", 0.8233]], "relaxed_in": "r²SCAN+rVV10", "starting_structure": "a calculated one, made by putting other elements into a structure from the Materials Project or the Crystallography Open Database and relaxing it with the learned potential PET-OMat"}, "values": {"trapping_energy_eV": 0.0}, "ground_state": {"method": "r²SCAN+rVV10", "program": "our DFT code", "energy_above_hull_meV_per_atom": 11, "magnetic_order": "none"}, "notes_on_the_results": {"notes": ["The supercell has 63 atoms, and its images lie 10.6 Å apart. In that cell, at one mean-value k-point, away from Γ, VASP relaxed two starting distortions with PBEsol, in which none bound the electron, and then the likeliest that hadn't stayed localised with r²SCAN+rVV10. In r²SCAN+rVV10, at that k-point, the undistorted cell's lowest empty orbital is 64% on Se and 36% on In, counting only what lies within spheres about the atoms, which would miss much of it if it is s-like. The electron's level is the energy of the lowest empty orbital of the distorted, neutral cell.", "A localised electron is only metastable, and costs 0.76 eV more than a free one at the conduction-band bottom. So the trapping energy is given as 0. Its level lies 0.06 eV above that edge, and the distortion costs 0.70 eV.", "33% of its orbital is on one In, with 45% in all on three Se nearby. The In's 4 bonds to Se, of 2.50 to 2.64 Å, lengthen by between 0.11 and 0.16 Å. The In moves 0.24 Å relative to those neighbours.", "These energies already include pydefect's correction for the cell's small size, mostly for the ions' polarisation beyond it. It lowers the electron's energy by 0.14 eV and deepens its level by 0.28 eV, but those parts depend on the supercell, and only the totals belong to the crystal. The correction uses a high-frequency permittivity of 6.2 to 6.6 by axis, and a static permittivity of 9.0 to 13.5 by axis.", "The remaining notes are on the crystal's structure and ground state.", "At its size, the gap in r²SCAN+rVV10 is typically 20 to 40% too narrow, by our tests, and can be under half the real one."]}, "run_times": {"this_property": ["Our DFT code, r²SCAN single point, 2 runs (9 atoms): 5 s (72 k-points) and 7 s (225 k-points) on 4 vCPUs.", "Our DFT code, r²SCAN single point with band energies, 2 runs (9 atoms, 72 k-points): 6 s (bands at 4 k-points) and 10 s (bands at 59 k-points) on 4 vCPUs.", "Our DFT code, r²SCAN DFPT Γ-point phonons, permittivity and Born charges with their ground state (9 atoms, 144 k-points, 288-point k-mesh for the density and further k-points of its own for the field's response): 3.3 min on 4 vCPUs (AMD EPYC 9R45).", "pydefect, finite-size charge corrections, 2 runs: 3 s each on 4 vCPUs (Intel Xeon)."]}}